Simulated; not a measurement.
{"formula": "Mn2Co2Ni2InAl", "space_group": "P-4m2", "property": "magnetic ground state among collinear orders", "method": {"name": "r²SCAN", "program": "dft", "known_error": "On metals of V to Ni other than oxides and halides in our tests, it told rightly whether a magnet has a net moment or is an antiferromagnet in 82 of 96, made strong magnets' net moments 14% too large on average, and gave moments to 13 of 22 that have no magnetic order. Its competing phases and elements may have used any of our builds. Put on one zero, their energies agreed within 0.13 meV per atom in nine of ten, but about one magnetic run in fifty ended in another state."}, "notes": ["The moments are spins alone, and a site's is that within a sphere whose radius is about 0.4 of its atom's shortest bond.", "A label such as Mn1 counts that element's sites, in the structure's order.", "The polarisation is averaged over about 0.1 eV.", "Moments that are too large can reverse the polarisation's sign, as they do in iron.", "r²SCAN puts the magnetic metals Cr, Fe and Co too low in energy beside many of their compounds, so one that has been made can seem unstable, most of all where that element is among its competing phases.", "In our tests r²SCAN made most magnetic metals' net moments too large, a few by over half. A weak moment can be several times too large, and even a large one may not be real."], "caution": "Some of these results are doubtful; see the notes after them.", "structure": {"cell": {"a": 4.134, "c": 5.922}, "sites": [["Mn", "1a", 0, 0, 0], ["Mn", "1c", 0.5, 0.5, 0.5], ["Co", "2g", 0, 0.5, 0.2657], ["Ni", "2g", 0, 0.5, 0.7335], ["In", "1b", 0.5, 0.5, 0], ["Al", "1d", 0, 0, 0.5]], "relaxed_in": "r²SCAN", "starting_structure": "a calculated one from the Open Quantum Materials Database"}, "values": {"magnetic_order": "ferromagnetic", "kind_of_order_is_decided_in_this_method": true, "net_moment_μB_per_formula_unit": 10.13, "magnetisation_T": 1.17, "site_moments_μB": {"Mn1": 3.61, "Mn2": 3.32, "Co": 1.35, "Ni": 0.55, "In": -0.06, "Al": -0.09}, "spin_polarisation_at_fermi_level_percent": 58, "list_of_orders": [{"order": "parallel spins", "energy_meV_per_magnetic_atom": 0}, {"order": "spins opposed in half of the Co–Mn2 pairs at 2.49 Å, all of the Co–Mn1 pairs at 4.81 Å and all of the Mn1–Mn1 pairs at 5.92 Å", "energy_meV_per_magnetic_atom": 88}, {"order": "spins opposed in 1/4 of the Co–Mn2 pairs at 2.49 Å, 1/4 of the Co–Mn1 pairs at 4.81 Å and none of the Mn1–Mn1 pairs at 5.92 Å", "energy_meV_per_magnetic_atom": 111}, {"order": "spins opposed in all of the Co–Mn2 pairs at 2.49 Å, none of the Co–Mn1 pairs at 4.81 Å and none of the Mn1–Mn1 pairs at 5.92 Å", "energy_meV_per_magnetic_atom": 167}]}, "ground_state": {"method": "r²SCAN", "program": "dft", "energy_above_hull_meV_per_atom": 42}, "notes_on_the_results": {"notes": ["By their coarse meshes of k-points, the list's energies can be several meV off.", "This is the lowest state found from 12 collinear starts. The list's distances and energies, per Mn or Co or Ni atom, are from rougher runs with fewer k-points, on the structure relaxed from parallel spins. With the two compared states relaxed and with the full k-points, the best other state of short period (spins opposed in 1/4 of the Co–Mn2 pairs at 2.49 Å, 3/4 of Co–Mn1 at 4.81 Å and all of Mn1–Mn1 at 5.92 Å) lies 125 meV per Mn or Co or Ni atom higher. An order that turns over less often, as with two layers up and two down, or unevenly, as with one spin in four, lies closer to parallel spins, at +88 meV per Mn or Co or Ni atom in the rougher runs, but isn't counted as the best other state. At least one more order whose period is longer than the shortest in its direction lies closer too, and isn't counted either. The list leaves out further states, from +129 up.", "It isn't a half-metal: the minority spin has a gap of 0.33 eV, but the Fermi level lies 0.26 eV below it."]}}